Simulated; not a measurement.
{"fragment": "SiH2CH3", "formula": "SiCH5", "covered_by": "PF3*, 7 in the cell, or 4.4 a nm²", "face": "IrSi(011)", "about": "Part of a network of reactions for the thermal atomic layer deposition of IrSi on itself. The slab was cut from the crystal at rev-vdW-DF2's lattice (a = 5.556, b = 3.295, c = 6.265 Å), and is 7.4 Å thick, with its lowest 50% of atoms held and Si outermost. In rev-vdW-DF2 it had the lowest surface energy, by only 1 to 3%, of 38 endings of 9 low-index faces that aren't polar, each in its smallest cell, at chemical potentials midway between those of the film's equilibria with its two neighbouring solids. In rev-vdW-DF2's tests of this slab with Cl, CO and an adatom, a finer k-mesh than the energies' moved an energy of adsorption by up to 0.03 eV (1.6%), and more held layers by 0.07 eV (4.1%), where the percentages are of those energies' mean size.", "method": "Plane-wave PAW DFT in our DFT code. rev-vdW-DF2 made the structures and vibrations, from starts that learned potentials proposed, and r²SCAN+rVV10, optB88-vdW and RPBE are single points on those structures. optB88-vdW is close kin to rev-vdW-DF2, so their agreement shows little. RPBE has no dispersion, so it binds large fragments too weakly, to the slab and to each other. A star marks what is adsorbed. Energies are electronic, with no zero-point energy unless they say so. PET-MAD ran with D3 dispersion. The slab is Ir48Si48, with its lowest 48 atoms held, in a cell of 1.57 nm² by 25 Å, with a dipole correction. Its k-mesh is 2×2 shifted for structures and 2×2 shifted for energies, which are extrapolated from a Gaussian smearing of 0.2 eV. Each energy had a search for lower electronic states. rev-vdW-DF2's also tested for a magnet, and the other methods have spin only where it found one. In a bond or a structure the slab's atoms are marked (s) and the layer's (l), and z is from the slab's highest atom under the layer alone. Atoms count as bonded within 1.22 times the sum of their covalent radii plus 0.1 Å, and hollows of different stacking aren't told apart. Wavenumbers are with the slab held still, so by the reduced mass the stretch of a bond to one of its atoms is too low, by up to about half where that atom is much the lighter. The layer is held still too, so the stretch of a heavy atom's bond to one of its light atoms can be several times too low. The layer's copies are spectators, and whatever the equation names is added to them. Every structure has that same count, which stay whole on the slab but are arranged anew, and its energy is taken against the layer alone, as its own search arranged it, which needn't be the lowest way. What is added can squeeze the spectators into the rest of a small cell, which can cost more than on a wide face at this coverage. Only a metal atom that is added, bare or in a complex, may bond to spectators, and not if one of its ligands is their like. Any other bond to one counts as another species, and so as another step. Whether such a layer would form, or last at a process's temperature, isn't tested here.", "the_layer_alone_in_rev-vdW-DF2": {"copies_by_their_bonds": {"P to 1 Ir": 7}}, "known_errors": ["Against 9 binding energies of H, O and small molecules on Ru, Rh and Ir, derived from measurements, the mean absolute error was 0.33 eV (29% of the mean size) in rev-vdW-DF2, 0.49 (43%) in r²SCAN+rVV10, 0.33 (29%) in optB88-vdW and 0.29 (25%) in RPBE. In rev-vdW-DF2, all of them were too strong. RPBE's error is mostly that of NH₃ and two alkanes, which it binds too weakly or not at all. In rev-vdW-DF2, 7 differences between them of over 0.2 eV (0.61 on average) were 25% off, and 100% had the right sign. So rev-vdW-DF2 missed our pass mark (0.2 eV and 25%, with differences under 50% off and 85% right in sign). Trends between faces are barely tested. No measured case had a halogen, a precursor or a large ligand, or was on Mo or a compound.", "That check is of clean faces. Among spectators only two values were checked, water's binding among O on Ru and CO's barrier to burning among O on Rh (with 0.44 of a layer, against the measured 0.5), and the mean absolute error was 0.18 eV (20% of the mean size) in rev-vdW-DF2, 0.33 (37%) in r²SCAN+rVV10, 0.18 (21%) in optB88-vdW and 0.27 (30%) in RPBE. These are too few for a pass.", "A lower arrangement may exist. A fragment that is no step's reactant has seldom had such a start.", "Of 161 random states and tops on covered faces, a search twice as long from another seed found one lower by over 0.1 eV for 29 (18%), by 1.12 eV at most, and only a higher one for 25. It found one for 1 of the 2 that had none.", "In 14 random cases with no spin in the narrower cells, VASP's r²SCAN+rVV10 gave the saddles' heights over their two ends within 0.008 eV of this program's on average (1.0% of their mean size), and 0.04 eV at worst."], "search": "The learned potential PET-MAD relaxed 64 starts, and then 32 changes to the lowest. Some were set aside, as a spectator broke up (12 starts); a spectator rose out of contact with the slab (2 starts); it broke up (1 start). Another learned potential relaxed the lowest again. DFT relaxed 5 of the proposed structures.", "reaction": "CH4(g) + SiH4(g) → SiH2CH3* + 1.5 H2(g)", "its_energy_eV": {"covered": {"rev-vdW-DF2": -0.33, "r²SCAN+rVV10": -0.64, "optB88-vdW": -0.26, "RPBE": 0.89, "range": "1.53 eV, 289% of their mean size (0.38 eV without RPBE)", "signs": "differ, but only by RPBE's"}, "clean": {"rev-vdW-DF2": -1.34, "r²SCAN+rVV10": -1.58, "optB88-vdW": -1.2, "RPBE": -0.58}}, "rise_from_the_clean_face_eV": {"rev-vdW-DF2": 1.0, "r²SCAN+rVV10": 0.95, "optB88-vdW": 0.93, "RPBE": 1.47, "range": "0.54 eV, 50% of their mean size (0.07 eV without RPBE)", "signs": "agree"}, "in_rev-vdW-DF2": {"bonded": "Si to 1 Ir and 1 Si; H to 1 Si", "bonded_on_the_clean_face": "Si to 2 Ir; H to 1 Ir", "bonds_to_the_slab_Å": {"Si5–Ir(s)": [2.33], "Si5–Si(s)": [2.65], "H7–Si(s)": [1.65]}, "own_bonds_Å": {"C1–H2": 1.09, "C1–H3": 1.1, "C1–H4": 1.1, "C1–Si5": 1.87, "Si5–H6": 1.48, "Si5–H7": 1.71}, "bader_charge_e": 0.36, "bader_charges_e": {"C1": -0.74, "H2": 0.06, "H3": 0.04, "H4": 0.05, "Si5": 2.27, "H6": -0.63, "H7": -0.69}, "work_function_eV": {"the_layer_alone": 5.32, "with_it": 5.12}, "wavenumbers_cm-1": "111 134 165 187 224 327 584 665 701 736 785 860 1230 1236 1395 1398 1482 2218 2959 3038 3092", "to_the_nearest_spectators_Å": ["H2–F(l) 2.19", "H4–F(l) 2.65", "Si5–F(l) 3.08"], "structure_Å": "C1 0.00 0.00 2.98; H2 -0.90 0.61 2.82; H3 0.51 0.36 3.89; H4 -0.31 -1.04 3.15; Si5 1.20 0.10 1.55; H6 2.55 -0.23 2.05; H7 1.31 1.81 1.57; Ir(s) 0.72 -0.15 -0.71; Si(s) 0.97 2.24 0.01; F(l) -2.92 1.41 2.58; F(l) -2.92 -1.33 2.91; F(l) 1.29 -2.82 2.53"}, "run_times": ["a search for a fragment's layers with the learned potential PET-MAD (144 atoms): 4,819 s on 16 vCPUs (AMD EPYC).", "anneals by molecular dynamics, and relaxations with a learned potential, and not DFT (124 atoms): 102 s on one shared H100.", "relaxations with a learned potential, and not DFT, 2 runs (124 to 131 atoms): 1 to 2 s each on one shared H100.", "rev-vdW-DF2 relaxation of a slab in our DFT code, 10 runs (124 to 131 atoms): 116 to 482 s each on 16 vCPUs (AMD EPYC, Intel Xeon).", "rev-vdW-DF2 single point on a slab in our DFT code, with a search for lower electronic states, 3 runs (124 to 131 atoms): 37 to 531 s each on 16 vCPUs (AMD EPYC).", "a search for a fragment's poses with the learned potential PET-MAD (103 atoms): 279 s on 16 vCPUs (Intel Xeon).", "a search for a fragment's poses among spectators with the learned potential PET-MAD (131 atoms): 509 s on 16 vCPUs (AMD EPYC).", "r²SCAN+rVV10 single point on a slab in our DFT code, with a search for lower electronic states, 2 runs (124 to 131 atoms): 262 to 581 s each on 16 vCPUs (AMD EPYC, Intel Xeon).", "optB88-vdW single point on a slab in our DFT code, with a search for lower electronic states, 2 runs (124 to 131 atoms): 52 to 70 s each on 16 vCPUs (AMD EPYC).", "RPBE single point on a slab in our DFT code, with a search for lower electronic states, 2 runs (124 to 131 atoms): 53 to 89 s each on 16 vCPUs (AMD EPYC, Intel Xeon).", "rev-vdW-DF2 force constants of an adsorbate by finite differences in our DFT code, 2 runs (131 atoms): 333 to 787 s each on 16 vCPUs (AMD EPYC, Intel Xeon)."]}